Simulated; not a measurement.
{"formula": "CuInZrSe3", "space_group": "Cmcm", "property": "point defect", "of": {"defect": "Ce on In's site"}, "method": {"name": "r²SCAN supercell at one k-point, searched from several starting structures in PBEsol, corrected for its size, and set against HSE06's band edges", "program": "VASP 6.6.1, with our DFT code for the band edges and the permittivity, and pydefect 0.10.1 for the correction", "known_error": "Levels of a 4f shell weren't checked against measurement, but in r²SCAN Eu's lay 1.1 and 2.9 eV nearer the valence band, in two crystals, than an empirical model of spectra puts them; formation energies were 0.5 eV off for Schottky and Frenkel pairs, nearly all in halides, and a like calculation of neutral oxygen vacancies was 0.8 eV off."}, "notes": ["The remaining notes are on the crystal's structure and ground state.", "r²SCAN puts Cu's and Ag's filled d levels too high, so such a compound's gap is typically 0.6 to 1.1 eV too narrow, and can close."], "caution": "Some of these results are doubtful; see the notes after them.", "values": {"stable_charges": null, "transition_levels": null, "formation_energy_with_fermi_level_at_valence_band_top_eV": null, "formation_energy_with_fermi_level_in_mid_gap_eV": null}, "structure": {"cell": {"a": 3.845, "b": 14.425, "c": 10.137}, "sites": [["Cu", "4c", 0, 0.4647, 0.25], ["In", "4c", 0, 0.749, 0.25], ["Zr", "4a", 0, 0, 0], ["Se", "4c", 0, 0.0691, 0.25], ["Se", "8f", 0, 0.3716, 0.0532]], "relaxed_in": "r²SCAN", "starting_structure": "a calculated one from the Alexandria database"}, "ground_state": {"method": "r²SCAN", "program": "our DFT code", "energy_above_hull_meV_per_atom": 51, "magnetic_order": "none"}, "notes_on_the_results": {"notes": ["Charges from +3 to +1 were calculated, in a supercell of 60 atoms whose images lie 10.1 Å apart. There, at one mean-value k-point, away from Γ, VASP relaxed eleven defect structures with PBEsol, and then, with r²SCAN, the best at each charge that the defect held. A relaxation stops, often at its first step in the second functional, once it is predicted to gain under 4 meV more in the first or 8 meV in the second, and that gain is counted. One that runs out of steps may have up to 50 meV left. The size correction (after Kumagai and Oba) uses a static permittivity of 40 to 75 by axis, from our DFT code's perturbation theory with r²SCAN. That functional gives this crystal a direct gap of only 0.44 eV, so the permittivity is a rough one, from a coarse k-mesh that avoids the points of high symmetry.", "The band edges are HSE06's, by our DFT code, 0.8 eV apart. Aligned by the mean electrostatic potential, HSE06's valence-band top lies 0.23 eV below r²SCAN's, and its conduction-band bottom 0.11 eV above r²SCAN's, whose gap is 0.44 eV with the supercell's settings. Unless it is said below, a deep level stays put while those edges move, so its depth changes by that edge's shift.", "The defect's levels aren't settled, since at a charge of +3, +2 and +1 a run didn't finish or didn't settle.", "These further numbers aren't settled. A state at a charge of +1 isn't counted, since some of the charge is in a band. r²SCAN has only that state, and so no level. The formation energy in mid-gap is then 0.50 eV, under the conditions of growth that favour the defect most."]}, "run_times": {"this_property": ["Our DFT code, r²SCAN single point, 2 runs (12 atoms): 12 s (48 k-points) and 21 s (144 k-points) on 4 vCPUs (AMD EPYC).", "Our DFT code, HSE06 single point with band energies (12 atoms, 81 k-points, bands at 4 k-points): 4.2 min on 16 vCPUs (AMD EPYC).", "Our DFT code, HSE06 single point (12 atoms, 81 k-points): 1.8 min on 16 vCPUs (AMD EPYC).", "Our DFT code, r²SCAN single point with band energies (12 atoms, 80 k-points, bands at 4 k-points): 17 s on 4 vCPUs (AMD EPYC).", "Our DFT code, r²SCAN DFPT permittivity and Born charges with their ground state (12 atoms, 48 k-points): 4.4 min on 16 vCPUs (AMD EPYC).", "Our DFT code, r²SCAN DFPT Γ-point phonons with their ground state (12 atoms, 48 k-points): 22 min on 16 vCPUs (AMD EPYC).", "pydefect, finite-size charge corrections, 3 runs: 2 to 3 s each on 4 vCPUs (AMD EPYC), summing to 8 s.", "Its runs, timed or not, include those on the perfect crystal, and any on an element, but not those behind its hull of competing phases."]}}